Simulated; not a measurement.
{"formula": "Pb2PtNpO6", "space_group": "C2/m", "property": "relaxed structure and formation energy", "method": {"name": "r²SCAN", "program": "dft", "known_error": "On compounds of Pa to Cm in our tests, with or without rVV10, it missed over 50 measured formation enthalpies by 0.07 to 0.08 eV per atom and 147 volumes by 2.2% on average."}, "notes": ["A learned potential took the relaxation's first steps, and DFT finished it. No distortion of lower symmetry was looked for, except any that an order of spins or orbitals brings, so the crystal may be unstable against one.", "The values with spin–orbit coupling rest on a further run, with no atom moved and the spins started along c. All the others leave it out. With Pa to Cm we haven't tested the coupling's effect on the formation energy against measurement, and it can differ much between functionals and between programs.", "The hull is built from a list of measured and predicted phases of these elements, in the same method. Most of those were relaxed by a learned potential and then loosely by DFT, which in a few left the potential's cell as it was.", "In our tests the cohesive energies of 22 transition metals missed by 0.4 eV per atom on average, and a compound carries its elements' errors in proportion.", "In our tests the cohesive energies of Th to Cm missed by up to 1 eV per atom.", "Without spin–orbit coupling, which lowers free atoms of Tl, Pb, Bi and Po, the cohesive energy is too high.", "A label such as O1 counts that element's sites, in the structure's order.", "The formation energy is relative to fcc Pb, fcc Pt, α-Np and O₂ molecules.", "Our list of phases has no other structure of this formula, so none was compared.", "A partly filled 5f shell has several states in r²SCAN, and a calculation can end in one that is up to 0.1 eV per atom above the lowest, with another gap and another ranking of the magnetic orders.", "The moments on neptunium are the spins alone, without the orbital moment, which opposes the spin and is usually as large or larger. The real moments on neptunium, and their order, may be quite different, or they may vanish.", "Neptunium has no stable isotope, so this crystal is radioactive.", "Its gap is called direct or indirect in the zone of the magnetic cell, which is twice as large as the crystal's primitive cell and folds its bands. r²SCAN puts the filled 5f levels of neptunium too high and the empty ones too low, so the real gap may be much wider than r²SCAN's, as it was by 1.5 to 2 eV in our tests of three dioxides.", "r²SCAN can choose the wrong magnetic order, or give one to a crystal that really has none."], "caution": "Some of these results are doubtful; see the notes after them.", "structure": {"cell": {"a": 10.986, "b": 5.717, "c": 4.993, "beta": 107.07}, "sites": [["Pb", "4i", 0.2242, 0, 0.7119], ["Pt", "2a", 0, 0, 0], ["Np", "2d", 0, 0.5, 0.5], ["O", "4i", 0.3366, 0, 0.2274], ["O", "8j", 0.0851, 0.2384, 0.2929]], "relaxed_in": "r²SCAN", "before_relaxation": {"source": "a calculated one from the Alexandria database", "space_group": "C2/m", "cell": {"a": 11.139, "b": 5.763, "c": 5.063, "beta": 107.55}, "sites": [["Pb", "4i", 0.2253, 0, 0.7124], ["Pt", "2a", 0, 0, 0], ["Np", "2d", 0, 0.5, 0.5], ["O", "4i", 0.3358, 0, 0.2247], ["O", "8j", 0.0829, 0.2387, 0.2951]]}}, "values": {"formation_energy_eV_per_atom": -1.83, "energy_above_hull_meV_per_atom": 43, "cohesive_energy_eV_per_atom": 5.1, "band_gap_eV": 0.91, "gap_is_direct": false, "least_direct_gap_eV": 0.99, "density_g_per_cm3": 10.44, "volume_Å3_per_atom": 14.99, "magnetic_order": "antiferromagnetic", "kind_of_order_is_decided_in_this_method": false, "net_moment_μB_per_formula_unit": 0.0, "formation_energy_with_spin_orbit_eV_per_atom": -1.794, "band_gap_with_spin_orbit_eV": 0.9, "dimensions_of_bonding": 3, "is_polar": false, "nearest_neighbours_Å": {"Np–O": 1.91, "Pt–O": 2.02, "Pb–O": 2.51}, "neighbours": {"Pb": "8 O (5 at 2.51 to 2.59 and 3 at 2.97 to 3.02 Å) and 1 Pt at 3.20 Å", "Pt": "4 O at 2.02 Å and 2 Pb at 3.20 Å [PtO₄ square, angles 85 to 95°]", "Np": "6 O (2 at 1.91 and 4 at 2.18 Å, the nearest two 180° apart) [NpO₆ octahedron, uneven bonds, angles 84 to 96°]", "O1": "1 Np at 1.91 Å and 4 Pb (1 at 2.51, 2 at 2.97 and 1 at 3.02 Å)", "O2": "1 Pt at 2.02 Å, 1 Np at 2.18 Å and 2 Pb at 2.58 and 2.59 Å"}, "shortest_distances_of_other_pairs_Å": {"Pb–Np": 3.49, "Pb–Pb": 3.7, "Pt–Np": 3.8}, "lowest_mixture_of_other_formulas": [{"formula": "PbNpO4", "space_group": "Pbcm", "share_of_atoms": 0.6, "formation_energy_eV_per_atom": -2.509, "structure_is_by_analogy": true}, {"formula": "PbPt2O4", "space_group": "P-1", "share_of_atoms": 0.233, "formation_energy_eV_per_atom": -0.858, "structure_is_from": "the Materials Project"}, {"formula": "PbO", "space_group": "P4/nmm", "share_of_atoms": 0.133, "formation_energy_eV_per_atom": -1.248, "structure_is_from": "the Materials Project"}, {"formula": "Pt", "share_of_atoms": 0.033}], "energy_above_that_mixture_meV_per_atom": 43}, "notes_on_the_results": {"notes": ["The lowest orders that were compared lie within 1 meV per magnetic atom of each other, so in this method the crystal would order only below about 10 K, if at all, unless other pairs of spins couple more strongly.", "Through its 8 O, Pb shares faces with 2 Pb and 1 Np, edges with 2 Pb, 1 Pt and 2 Np, and corners with 4 Pb, 2 Pt and 1 Np. Through its 4 O, Pt shares edges with 2 Pb, and corners with 4 Pb and 4 Np. Through its 6 O, Np shares faces with 2 Pb, edges with 4 Pb, and corners with 2 Pb and 4 Pt.", "The magnetic order is undecided, since the lowest states are too close to rank with confidence.", "The gap depends on the order: in r²SCAN and on the same k-points, another state, with a net moment of 1.0 μB per formula unit, has a gap that is 0.06 eV narrower.", "Spin–orbit coupling changes the gap by at most a third, and on average narrows the direct gaps by under a third of the least one, so the bands are taken not to be inverted by it."]}, "run_times": {"relaxation_and_ground_state": ["The learned potential PET-OMat, first guess at the structure, which DFT may not use (10 atoms): 9 s on 4 vCPUs (AMD EPYC).", "r²SCAN single point, 6 runs (10 atoms): from 14 s (84 k-points, light settings) to 48 s (96 k-points, spin-polarised, light settings) on 4 vCPUs (Intel Xeon), summing to 3.5 min.", "r²SCAN single point, 15 runs (spin-polarised): from 13 s to 82 s (both of those: 20 atoms, 48 k-points, light settings) on 16 vCPUs (Intel Xeon), summing to 9.0 min.", "r²SCAN relaxation (10 atoms, 135 k-points, spin-polarised, 11 steps): 87 s on 16 vCPUs (Intel Xeon).", "r²SCAN single point with band energies, 4 runs (20 atoms, spin-polarised): from 36 s (48 k-points, bands at 13 k-points) to 2.3 min (168 k-points, bands at 240 k-points) on 16 vCPUs (Intel Xeon), summing to 5.9 min.", "r²SCAN+SOC single point with band energies, 2 runs (20 atoms, 48 k-points): 6.4 min (bands at 13 k-points) and 35 min (with a search for the band edges over many further k-points) on 16 vCPUs (Intel Xeon).", "Together these used 16 vCPU-hours."]}}